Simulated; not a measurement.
{"series": "The ions of HfCp₂₋ₙMeₙ, in the gas", "what_changes": "the number of Cp ligands that Me replaces, n", "about": "These values are gathered from the members' own records, and the series may have further members that aren't given here. A pair of members is compared in the methods that have both. The methods disagree on it if two put it in opposite orders, each by more than any stated margin, and it's otherwise too close to tell if one is within that margin. Signs are counted likewise. A percentage is null where the mean size is within the margin. Agreement between methods doesn't show that they're right.", "quantities": [{"quantity": "the vertical ionisation energy, in eV", "methods_and_checks": ["Single points in PySCF, in a triple-zeta basis with diffuse functions (quadruple zeta for CCSD(T)), on ωB97X-D3(BJ) structures, with a shared spin–orbit shift and, unless the value is vertical, zero-point energy. A member may never have been made. The check that follows covers only the members that are marked as within it. On 24 measured vertical ionisation energies of transition metals' compounds (d⁰ and d¹⁰ halides and oxides, metallocenes and two carbonyls), ωB97M-V is off by a mean of 0.22 eV (2.3%), which passes the limit of 5% that was set beforehand, as do its trends."], "members": [{"member": "HfCp2", "note": "The singlet of HfCp2 lies too close to its triplet to be sure of its spin.", "ωB97M-V": 5.37, "PBE0-D3(BJ)": 5.5, "r²SCAN-D4": 5.61, "B2GP-PLYP-D3(BJ)": 5.45}, {"member": "HfCpMe", "note": "In ωB97M-V, HfCpMe is a mixture of spins (⟨S²⟩ is 0.41, against 0.00 for a pure singlet), and no energy is corrected for that.", "ωB97M-V": 6.44, "PBE0-D3(BJ)": 6.37, "r²SCAN-D4": 6.49, "B2GP-PLYP-D3(BJ)": 6.3, "CCSD(T)": 6.41}, {"member": "HfMe2", "ωB97M-V": 6.67, "PBE0-D3(BJ)": 6.52, "r²SCAN-D4": 6.53, "B2GP-PLYP-D3(BJ)": 6.57, "CCSD(T)": 6.8}], "agreement": {"margin": 0.05, "all methods": {"on_each_member's_sign": {"agree": 3, "disagree": 0}, "on_each_pair's_order": {"agree": 2, "disagree": 0, "too_close_to_tell": 1}}, "PBE0-D3(BJ) against ωB97M-V": {"on_each_member's_sign": {"agree": 3, "disagree": 0}, "on_each_pair's_order": {"agree": 3, "disagree": 0}, "mean_difference": -0.03, "mean_absolute_difference_as_percent_of_the_mean_size": 1.9, "mean_absolute_difference_in_changes_between_members_as_percent_of_their_mean_size": 21.5}, "r²SCAN-D4 against ωB97M-V": {"on_each_member's_sign": {"agree": 3, "disagree": 0}, "on_each_pair's_order": {"agree": 2, "disagree": 0, "too_close_to_tell": 1}, "mean_difference": 0.05, "mean_absolute_difference_as_percent_of_the_mean_size": 2.3, "mean_absolute_difference_in_changes_between_members_as_percent_of_their_mean_size": 29.2}, "B2GP-PLYP-D3(BJ) against ωB97M-V": {"on_each_member's_sign": {"agree": 3, "disagree": 0}, "on_each_pair's_order": {"agree": 3, "disagree": 0}, "mean_difference": -0.0533, "mean_absolute_difference_as_percent_of_the_mean_size": 1.7, "mean_absolute_difference_in_changes_between_members_as_percent_of_their_mean_size": 16.9}, "CCSD(T) against ωB97M-V": {"on_each_member's_sign": {"agree": 2, "disagree": 0}, "on_each_pair's_order": {"agree": 1, "disagree": 0}, "mean_difference": 0.05, "mean_absolute_difference_as_percent_of_the_mean_size": 1.2, "mean_absolute_difference_in_changes_between_members_as_percent_of_their_mean_size": 69.6}}}, {"quantity": "the adiabatic ionisation energy, in eV", "methods_and_checks": ["Single points in PySCF, in a triple-zeta basis with diffuse functions (quadruple zeta for CCSD(T)), on ωB97X-D3(BJ) structures, with a shared spin–orbit shift and, unless the value is vertical, zero-point energy. A member may never have been made. Each ion has the lowest form that any start reached. Other isomers weren't searched for, and may lie lower. The check that follows covers only the members that are marked as within it. On 23 measured adiabatic ionisation energies of transition metals' compounds (small oxides, carbonyls, Cp compounds and three monofluorides), ωB97M-V is off by a mean of 0.22 eV (2.9%), which passes the limit of 5% that was set beforehand, as do its trends."], "members": [{"member": "HfCp2", "note": "The singlet of HfCp2 lies too close to its triplet to be sure of its spin.", "ωB97M-V": 5.23, "PBE0-D3(BJ)": 5.31, "r²SCAN-D4": 5.39, "B2GP-PLYP-D3(BJ)": 5.29}, {"member": "HfCpMe", "note": "In ωB97M-V, HfCpMe is a mixture of spins (⟨S²⟩ is 0.41, against 0.00 for a pure singlet), and no energy is corrected for that.", "ωB97M-V": 6.09, "PBE0-D3(BJ)": 5.91, "r²SCAN-D4": 5.92, "B2GP-PLYP-D3(BJ)": 5.97, "CCSD(T)": 6.1}, {"member": "HfMe2", "ωB97M-V": 6.45, "PBE0-D3(BJ)": 6.26, "r²SCAN-D4": 6.23, "B2GP-PLYP-D3(BJ)": 6.34, "CCSD(T)": 6.6}], "agreement": {"margin": 0.05, "all methods": {"on_each_member's_sign": {"agree": 3, "disagree": 0}, "on_each_pair's_order": {"agree": 3, "disagree": 0}}, "PBE0-D3(BJ) against ωB97M-V": {"on_each_member's_sign": {"agree": 3, "disagree": 0}, "on_each_pair's_order": {"agree": 3, "disagree": 0}, "mean_difference": -0.0967, "mean_absolute_difference_as_percent_of_the_mean_size": 2.5, "mean_absolute_difference_in_changes_between_members_as_percent_of_their_mean_size": 22.1}, "r²SCAN-D4 against ωB97M-V": {"on_each_member's_sign": {"agree": 3, "disagree": 0}, "on_each_pair's_order": {"agree": 3, "disagree": 0}, "mean_difference": -0.0767, "mean_absolute_difference_as_percent_of_the_mean_size": 3.1, "mean_absolute_difference_in_changes_between_members_as_percent_of_their_mean_size": 31.1}, "B2GP-PLYP-D3(BJ) against ωB97M-V": {"on_each_member's_sign": {"agree": 3, "disagree": 0}, "on_each_pair's_order": {"agree": 3, "disagree": 0}, "mean_difference": -0.0567, "mean_absolute_difference_as_percent_of_the_mean_size": 1.6, "mean_absolute_difference_in_changes_between_members_as_percent_of_their_mean_size": 14.8}, "CCSD(T) against ωB97M-V": {"on_each_member's_sign": {"agree": 2, "disagree": 0}, "on_each_pair's_order": {"agree": 1, "disagree": 0}, "mean_difference": 0.08, "mean_absolute_difference_as_percent_of_the_mean_size": 1.3, "mean_absolute_difference_in_changes_between_members_as_percent_of_their_mean_size": 38.9}}}, {"quantity": "the adiabatic electron affinity, in eV"}, {"quantity": "the peak of the total cross section for ionisation by electrons, in Å²", "methods_and_checks": ["The binary-encounter-Bethe (BEB) model, on PySCF's Hartree–Fock orbitals with its threshold moved to DFT's ionisation energy, or on G₀W₀'s levels from ωB97X-D3(BJ). Both have core potentials beyond Ne. On 1 measured peak cross section of a transition metal's compound, BEB on Hartree–Fock's levels is off by 0.30 Å² (2.0%), but that is too few to judge."], "members": [{"member": "HfCp2", "note": "The singlet of HfCp2 lies too close to its triplet to be sure of its spin.", "BEB on Hartree–Fock's levels": 27.5, "BEB on G₀W₀'s levels": 31.4}, {"member": "HfCpMe", "note": "In ωB97M-V, HfCpMe is a mixture of spins (⟨S²⟩ is 0.41, against 0.00 for a pure singlet), and no energy is corrected for that.", "BEB on Hartree–Fock's levels": 19.7, "BEB on G₀W₀'s levels": 22.0}, {"member": "HfMe2", "BEB on Hartree–Fock's levels": 12.1, "BEB on G₀W₀'s levels": 13.4}], "agreement": {"BEB on G₀W₀'s levels against BEB on Hartree–Fock's levels": {"on_each_member's_sign": {"agree": 3, "disagree": 0}, "on_each_pair's_order": {"agree": 3, "disagree": 0}, "mean_difference": 2.5, "mean_absolute_difference_as_percent_of_the_mean_size": 12.6, "mean_absolute_difference_in_changes_between_members_as_percent_of_their_mean_size": 16.9}}}, {"quantity": "the mean static electronic polarisability, in Å³", "methods_and_checks": ["ωB97M-V without its VV10 term, in PySCF, with all electrons in x2c-TZVPPall and diffuse functions. The polarisability is the electronic part alone, from the dipole in small static fields. The check that follows covers only the members that are marked as within it. On 16 measured polarisabilities (of hydrides, halides, three metallocenes and OsO4), ωB97M-V is off by a mean of 0.31 Å³ (3.6%), which passes the limit of 6% that was set beforehand, as do its trends."], "members": [{"member": "HfCp2", "note": "The singlet of HfCp2 lies too close to its triplet to be sure of its spin.", "ωB97M-V": 23.3}, {"member": "HfCpMe", "note": "In ωB97M-V, HfCpMe is a mixture of spins (⟨S²⟩ is 0.41, against 0.00 for a pure singlet), and no energy is corrected for that.", "ωB97M-V": 18.7}, {"member": "HfMe2", "ωB97M-V": 15.6}]}]}